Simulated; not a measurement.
{"material": "amorphous Si₈₄Ca₁₆ oxynitride with 72% N", "family": "silicate glasses and oxynitrides", "design": {"base": "Si", "second": "Ca", "second_percent": 16, "third": null, "third_percent": 0, "fourth": null, "fourth_percent": 0, "nitrogen": 72}, "nominal_atomic_percent": {"Ca": 6.8, "N": 41.4, "O": 16.1, "Si": 35.7}, "method": "One cell of this glass, which learned potentials quenched from the melt and DFT then relaxed. One cell's values scatter about the glass's. Springs kept the hot anions from pairing. So fast a quench leaves more disorder than a real glass has, and the composition may really crystallise or unmix. VASP then calculated the cells in r²SCAN+rVV10 at one k-point, without spin. A cell counts as relaxed if no force is over 0.15 eV/Å. A learned potential proposes how the ions follow a strain or a field, and directions in which it slides are pinned. That can leave one cell's modulus a fifth too high. The moduli are Voigt's averages, an upper bound. Neighbours are counted within 1.32 times the cation's usual distance to its three nearest anions, and their means are over the cations. The mean bond length averages each kind of bond's median. The formation energy is from the elements' crystals and molecules, whose runs had their own cutoff and k-meshes, with no correction. The electrons' responses are plain r²SCAN's. The spectrum is of independent electrons on a finer mesh, with the empty bands raised by HSE06's shift. Tauc's line is fitted where α is 30,000 to 200,000 per cm, and no gap is given where it ends well below the cells' lowest transitions. The index is at 633 nm, from ε∞ in a finite field, with that spectrum's dispersion.", "check_against_measurements": {"summary": "Against measurements on dense films and bulk glasses of oxides and oxynitrides, this method's mean error, and its root-mean-square error in a change, were: density 1% low and 5% (45 cases); Young's modulus 18% low and 21% (29 cases); index 1% high and 3% (34 cases); dielectric constant κ 3% low and 37% (76 cases); Tauc gap 13% low and 23% (31 cases, and 1 with no value). Over amorphous materials of all sorts, they were 1% high and 2% for 50 bond lengths, and 1% high and 13% for 53 coordination numbers. No formation energy or thermal conductivity was compared.", "properties": {"density": {"bar": "met", "least_change_taken_as_resolved": "12%"}, "Young's modulus": {"bar": "missed, with an error in a change of 21% (23% among films), against a bar of 11% and 64% for predicting no change", "least_change_taken_as_resolved": "26%"}, "refractive index": {"bar": "missed, with an error in a change of 4.1% among films, against a bar of 3.5% and 19% for predicting no change", "least_change_taken_as_resolved": "7%"}, "dielectric constant κ": {"bar": "missed, with an error in a change of 37% (45% among films), against a bar of 15% and 90% for predicting no change", "least_change_taken_as_resolved": "45%"}, "Tauc gap": {"bar": "missed, with an error in a change of 23%, against a bar of 9% and 39% for predicting no change", "least_change_taken_as_resolved": "26%"}, "mean bond length": {"bar": "missed, with an error in a change of 2.7% among films, against a bar of 2% and 22% for predicting no change", "least_change_taken_as_resolved": "4%"}, "mean coordination number": {"bar": "missed, with an error in a change of 13% (15% among films), against a bar of 10% and 69% for predicting no change", "least_change_taken_as_resolved": "17%"}}}, "atoms_in_the_cell": {"Ca": 7, "N": 42, "O": 16, "Si": 36}, "density_g_per_cm3": 2.864, "youngs_modulus_gpa": 171.12, "mean_coordination": 4.419, "mean_bond_length_angstrom": 1.909, "formation_energy_ev_per_atom": -1.653, "static_dielectric_constant": 8.184, "refractive_index": 1.89, "tauc_gap_ev": 4.925, "bulk_modulus_gpa": 120.468, "shear_modulus_gpa": 67.73, "electronic_dielectric_constant": 3.481, "hse06_gap_between_levels_at_gamma_ev": 3.811, "failures": [], "structure_from_the_learned_potential": {"cubic_cell_side_angstrom": 10.751, "positions_angstrom": {"Ca": [[6.205, 0.063, 0.581], [5.309, 5.98, 4.901], [2.381, 2.798, 7.421], [2.415, 6.002, 3.211], [0.114, 1.711, 0.025], [7.805, 9.218, 3.801], [8.613, 5.461, 1.982]], "N": [[1.952, 0.193, 2.849], [7.231, 0.666, 2.731], [2.465, 5.695, 0.379], [4.101, 3.53, 8.684], [0.01, 10.327, 9.588], [4.357, 1.968, 2.708], [1.034, 8.817, 1.286], [2.517, 0.786, 8.568], [8.007, 0.231, 8.432], [0.636, 0.611, 4.898], [0.831, 7.666, 3.65], [5.502, 5.464, 7.174], [10.652, 3.166, 4.965], [5.335, 10.713, 4.459], [7.722, 4.379, 5.836], [2.668, 9.941, 10.719], [6.435, 2.192, 9.643], [9.161, 7.784, 1.944], [3.439, 1.704, 5.317], [9.344, 2.996, 9.581], [1.897, 2.933, 1.042], [4.643, 6.403, 1.943], [3.95, 9.211, 2.391], [0.233, 1.582, 7.386], [9.417, 8.531, 8.042], [8.403, 3.244, 3.353], [8.582, 1.552, 5.708], [4.573, 3.799, 0.719], [2.814, 5.954, 8.233], [5.246, 5.814, 9.907], [10.021, 5.786, 4.994], [0.093, 4.538, 2.2], [0.348, 5.034, 9.953], [7.989, 5.238, 8.722], [7.55, 9.606, 6.068], [4.124, 1.455, 0.053], [6.113, 1.094, 6.998], [1.088, 7.777, 9.337], [5.187, 10.41, 9.275], [10.182, 1.687, 2.545], [7.802, 6.8, 6.405], [5.926, 2.425, 4.671]], "O": [[9.625, 8.384, 5.384], [8.272, 9.391, 10.548], [1.059, 9.638, 7.251], [3.775, 4.376, 4.129], [10.042, 9.887, 3.007], [6.525, 8.605, 1.591], [3.033, 9.726, 5.019], [7.376, 4.281, 0.313], [3.25, 6.799, 5.45], [8.257, 1.815, 0.765], [7.613, 6.775, 0.132], [0.864, 7.227, 6.609], [1.635, 4.858, 6.028], [10.273, 4.558, 7.43], [5.386, 8.125, 3.955], [7.506, 6.231, 3.769]], "Si": [[5.101, 1.131, 5.705], [0.378, 8.322, 7.869], [7.161, 5.398, 7.217], [9.082, 9.851, 9.146], [8.459, 8.347, 6.604], [0.019, 4.565, 5.901], [0.998, 0.299, 8.119], [2.315, 0.41, 4.611], [0.02, 7.321, 5.016], [4.251, 5.463, 0.592], [8.437, 1.782, 2.382], [3.626, 0.22, 9.702], [6.296, 0.728, 8.658], [10.374, 1.662, 5.855], [7.869, 2.858, 10.296], [3.516, 2.528, 1.236], [10.266, 3.323, 3.254], [5.791, 1.192, 3.35], [6.944, 5.551, 10.057], [2.354, 6.244, 6.614], [5.126, 7.919, 2.251], [4.332, 9.414, 4.084], [10.634, 8.395, 2.452], [1.154, 9.168, 10.373], [8.302, 5.832, 5.089], [4.189, 2.88, 4.156], [4.459, 5.164, 8.442], [1.162, 4.439, 0.791], [2.48, 9.757, 1.678], [7.712, 0.374, 6.69], [8.005, 8.157, 0.846], [7.694, 2.919, 4.973], [9.694, 4.477, 8.959], [4.838, 2.852, 10.012], [0.278, 0.393, 3.246], [1.7, 6.146, 9.624]]}}, "structure_relaxed_by_dft": {"cubic_cell_side_angstrom": 10.739, "positions_angstrom": {"Ca": [[6.181, 0.046, 0.59], [5.3, 5.948, 4.863], [2.356, 2.832, 7.476], [2.418, 6.013, 3.18], [0.088, 1.715, 0.041], [7.79, 9.202, 3.791], [8.594, 5.441, 1.958]], "N": [[1.95, 0.171, 2.865], [7.212, 0.669, 2.72], [2.47, 5.684, 0.373], [4.122, 3.521, 8.688], [0.005, 10.311, 9.583], [4.337, 1.951, 2.713], [1.043, 8.791, 1.286], [2.505, 0.798, 8.573], [8.001, 0.22, 8.421], [0.622, 0.606, 4.905], [0.851, 7.662, 3.648], [5.478, 5.467, 7.154], [10.648, 3.166, 4.957], [5.344, 10.691, 4.479], [7.69, 4.397, 5.81], [2.675, 9.922, 10.714], [6.437, 2.165, 9.655], [9.168, 7.75, 1.931], [3.424, 1.692, 5.335], [9.343, 3.005, 9.558], [1.885, 2.927, 1.005], [4.643, 6.386, 1.959], [3.97, 9.212, 2.397], [0.221, 1.596, 7.388], [9.408, 8.518, 8.029], [8.383, 3.249, 3.342], [8.561, 1.576, 5.699], [4.559, 3.794, 0.732], [2.813, 5.935, 8.219], [5.235, 5.814, 9.895], [10.013, 5.787, 4.981], [0.084, 4.535, 2.185], [0.348, 5.043, 9.937], [7.977, 5.239, 8.698], [7.553, 9.615, 6.049], [4.119, 1.447, 0.066], [6.108, 1.091, 7.001], [1.102, 7.774, 9.315], [5.177, 10.394, 9.262], [10.168, 1.682, 2.558], [7.781, 6.807, 6.381], [5.904, 2.426, 4.673]], "O": [[9.611, 8.372, 5.362], [8.248, 9.368, 10.528], [1.041, 9.645, 7.235], [3.739, 4.36, 4.102], [10.024, 9.87, 2.994], [6.537, 8.591, 1.605], [3.036, 9.702, 5.033], [7.363, 4.262, 0.298], [3.259, 6.791, 5.421], [8.295, 1.804, 0.755], [7.595, 6.752, 0.143], [0.875, 7.224, 6.594], [1.643, 4.864, 6.009], [10.274, 4.567, 7.417], [5.389, 8.101, 3.967], [7.504, 6.244, 3.735]], "Si": [[5.085, 1.126, 5.72], [0.381, 8.313, 7.852], [7.138, 5.407, 7.192], [9.072, 9.833, 9.134], [8.447, 8.348, 6.589], [0.025, 4.566, 5.885], [0.989, 0.311, 8.118], [2.301, 0.399, 4.633], [0.028, 7.318, 5.007], [4.255, 5.46, 0.593], [8.424, 1.78, 2.378], [3.619, 0.218, 9.695], [6.296, 0.72, 8.653], [10.353, 1.669, 5.852], [7.872, 2.842, 10.275], [3.502, 2.519, 1.246], [10.253, 3.325, 3.256], [5.777, 1.188, 3.356], [6.931, 5.54, 10.03], [2.368, 6.242, 6.6], [5.129, 7.906, 2.26], [4.341, 9.401, 4.1], [10.629, 8.379, 2.452], [1.159, 9.156, 10.365], [8.294, 5.844, 5.064], [4.162, 2.861, 4.159], [4.458, 5.155, 8.431], [1.155, 4.443, 0.78], [2.485, 9.738, 1.684], [7.713, 0.389, 6.678], [8.002, 8.135, 0.846], [7.673, 2.931, 4.96], [9.684, 4.491, 8.943], [4.848, 2.842, 10.021], [0.277, 0.387, 3.252], [1.703, 6.142, 9.608]]}}, "run_times": ["melt and quench on the learned potential PET-MAD-S 1.6 (with VASP's single points, to correct its pressure), 6 runs (97 to 101 atoms): 6,539 to 9,449 s each on 4 vCPUs (AMD EPYC).", "r²SCAN+rVV10 relaxation in VASP, 6 runs (97 to 101 atoms): 272 to 1,332 s each on 16 vCPUs (AMD EPYC, Intel Xeon).", "r²SCAN response to a field in VASP, 4 runs (97 to 101 atoms): 634 to 1,443 s each on 16 vCPUs (AMD EPYC, Intel Xeon).", "r²SCAN+rVV10 force constants in VASP, 4 runs (97 to 101 atoms): 523 to 775 s each on 16 vCPUs (AMD EPYC, Intel Xeon).", "r²SCAN+rVV10 elastic constants in VASP, 6 runs (97 to 101 atoms): 757 to 993 s each on 16 vCPUs (AMD EPYC, Intel Xeon).", "HSE06 levels in VASP, 4 runs (97 to 101 atoms): 93 to 197 s each on 16 vCPUs (AMD EPYC, Intel Xeon).", "r²SCAN optical spectrum in VASP, 4 runs (97 to 101 atoms): 432 to 641 s each on 16 vCPUs (AMD EPYC, Intel Xeon)."]}